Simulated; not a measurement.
{"formula": "La3YZr4O14", "space_group": "R-3m", "property": "Seebeck coefficient against doping and temperature", "of": {"carriers": "holes"}, "method": {"name": "Boltzmann equation at a constant relaxation time, on r²SCAN's bands with spin–orbit coupling", "program": "The DFT code and BoltzTraP2 26.3.1", "known_error": "In our only tests with gaps over 1 eV in r²SCAN, on three oxides and TiCoSb, whose gaps reach 2.2 eV, it fell short of all 14 measured coefficients, typically by a third."}, "notes": ["BoltzTraP2 interpolated the bands from 66 k-points that symmetry leaves distinct, and misses further points near the edges by about 3 meV.", "Each mass is that of one parabolic band with as many holes and the same conductivity or Seebeck coefficient.", "The values without an axis are for grains of all orientations side by side.", "While one sign of carrier conducts, the coefficient depends on how the relaxation time changes with energy, and not on its length. The second set of values has scattering in proportion to the density of states, which in doped crystals missed measurements by more, nearly always falling short, and sometimes had the wrong sign.", "Doping only moves the Fermi level in the static crystal's bands, which is crude at 10²¹ per cm³. Phonon drag and polarons are left out, and whether the crystal can be so doped or so heated isn't calculated.", "The remaining notes are on the crystal's structure and ground state.", "The gap in r²SCAN is typically 20 to 30% too narrow, by our tests."], "caution": "Some of these results are doubtful; see the notes after them.", "values": {"net_doping_per_cm3": [1e+18, 1e+19, 1e+20, 1e+21], "seebeck_coefficient_microvolt_per_K": {"300 K": [710, 512, 322, 148], "600 K": [789, 591, 393, 197], "900 K": [820, 622, 423, 224]}, "seebeck_coefficient_with_scattering_by_density_of_states_microvolt_per_K": {"300 K": [532, 336, 158, 58], "600 K": [694, 496, 301, 130], "900 K": [763, 564, 367, 178]}, "seebeck_coefficient_by_axis_microvolt_per_K": {"a": {"300 K": [707, 510, 320, 148], "600 K": [788, 590, 392, 196], "900 K": [819, 621, 422, 224]}, "c": {"300 K": [717, 520, 327, 150], "600 K": [792, 594, 396, 199], "900 K": [822, 624, 425, 226]}}, "conductivity_over_relaxation_time_1e18_per_ohm_m_s": {"300 K": [0.014, 0.14, 1.4, 12], "600 K": [0.0087, 0.087, 0.86, 7.8], "900 K": [0.0061, 0.061, 0.6, 5.6]}, "conductivity_over_relaxation_time_by_axis_1e18_per_ohm_m_s": {"a": {"300 K": [0.016, 0.16, 1.5, 13], "600 K": [0.0095, 0.095, 0.94, 8.4], "900 K": [0.0066, 0.066, 0.66, 6.1]}, "c": {"300 K": [0.011, 0.11, 1.1, 9.6], "600 K": [0.0072, 0.071, 0.71, 6.4], "900 K": [0.005, 0.05, 0.5, 4.6]}}, "fermi_level_below_the_valence_band_top_eV": {"300 K": [-0.13, -0.07, 0.0, 0.07], "600 K": [-0.35, -0.23, -0.11, 0.02], "900 K": [-0.58, -0.41, -0.23, -0.04]}, "conductivity_mass_in_electron_masses": {"300 K": [2.0, 2.0, 2.0, 2.4], "600 K": [3.2, 3.2, 3.3, 3.6], "900 K": [4.6, 4.6, 4.7, 5.0]}, "seebeck_mass_in_electron_masses": {"300 K": [5.3, 5.4, 5.6, 6.0], "600 K": [4.9, 4.9, 4.9, 4.7], "900 K": [4.2, 4.2, 4.2, 3.9]}, "highest_power_factor_over_relaxation_time_1e10_W_per_m_K2_s": {"300 K": 26, "600 K": 30, "900 K": 28}, "doping_at_that_power_factor_per_cm3": {"300 K": 8e+20, "600 K": 1e+21, "900 K": 1e+21}, "seebeck_coefficient_at_that_power_factor_microvolt_per_K": {"300 K": 168, "600 K": 197, "900 K": 224}, "gap_of_these_bands_eV": 4.23}, "structure": {"cell": {"a": 7.594, "c": 18.588}, "sites": [["La", "9d", 0.5, 0, 0.5], ["Y", "3a", 0, 0, 0], ["Zr", "3b", 0, 0, 0.5], ["Zr", "9e", 0.5, 0, 0], ["O", "6c", 0, 0, 0.119], ["O", "18h", 0.1389, 0.8611, 0.4445], ["O", "18h", 0.1402, 0.8598, 0.6933]], "relaxed_in": "r²SCAN", "starting_structure": "a guess, made by putting other elements into another crystal's structure, and relaxing or resizing it with learned potentials"}, "ground_state": {"method": "r²SCAN", "program": "dft", "energy_above_hull_meV_per_atom": 16, "magnetic_order": "none"}, "notes_on_the_results": {"notes": ["The bands have a gap of 4.23 eV, against a gap of 4.26 eV without spin–orbit coupling. r²SCAN puts empty f bands too low and filled ones too high, so these results would be unreliable if the narrow f bands of La lay near a band edge, which this calculation doesn't tell.", "Within 0.3 eV of their top, the valence bands have maxima at Γ (one valley), at Γ (one valley, 0.03 eV lower), at the zone-boundary point k = (0, 0.5, 1) (3 valleys, shared by 2 bands, 0.04 eV lower) and at Γ (one valley, 0.11 eV lower). Here k is in the reciprocal axes of the conventional cell. Valleys with a barrier of under 15 meV between them count as one.", "The highest power factor is sought among the dopings of 10¹⁷ to 10²¹ per cm³ that give the coefficient the carriers' own sign, and leave the Fermi level within 0.5 eV of the gap. At 600 and 900 K it is still rising at one of those limits."]}, "run_times": {"this_property": ["r²SCAN+SOC single point with band energies, 3 runs (22 atoms, 3×3×3 k-mesh): from 11 s (bands at 3 k-points) to 37 s (bands at 76 k-points) on 16 vCPUs (AMD EPYC), summing to 64 s.", "BoltzTraP2, band interpolation and Boltzmann transport (22 atoms, 27 bands, 66 irreducible k-points): 6 s on 4 vCPUs (AMD EPYC).", "BoltzTraP2, band interpolation and search for valleys (22 atoms, 27 bands, 66 irreducible k-points): 2 s on 4 vCPUs (AMD EPYC).", "Together these used 18 vCPU-minutes."]}}